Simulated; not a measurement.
{"formula": "AlCrF6", "space_group": "Fm-3m", "property": "magnetic ground state among collinear orders", "method": {"name": "r²SCAN+U (U = 1 eV on Cr)", "program": "dft", "known_error": "On oxides and halides with a U in our tests, it told rightly whether a magnet has a net moment or is an antiferromagnet in 158 of 184, missed measured ordered moments by 0.3 μB on average, and gave an order to 10 of 11 that really have none. Its competing phases and elements may have used any of our builds. Put on one zero, their energies agreed within 0.13 meV per atom in nine of ten, but about one magnetic run in fifty ended in another state."}, "notes": ["The moments are spins alone, and a site's is that within a sphere whose radius is about 0.4 of its atom's shortest bond.", "In our tests on five chlorides and bromides, the gap in r²SCAN with a U was up to 1.5 eV too narrow. We have tested no fluoride, whose gap may be several eV too narrow."], "caution": "Some of these results are doubtful; see the notes after them.", "structure": {"cell": {"a": 7.405}, "sites": [["Al", "4a", 0, 0, 0], ["Cr", "4b", 0.5, 0.5, 0.5], ["F", "24e", 0.243, 0, 0]], "relaxed_in": "r²SCAN+U (U = 1 eV on Cr)", "starting_structure": "a calculated one, made by putting other elements into a structure from the Materials Project or the Crystallography Open Database and relaxing it with the learned potential PET-OMat"}, "values": {"magnetic_order": "antiferromagnetic", "kind_of_order_is_decided_in_this_method": true, "net_moment_μB_per_formula_unit": 0.0, "site_moments_μB": {"Cr": [2.4, -2.4]}, "list_of_orders": [{"order": "the ground state's order (spins opposed in 2/3 of the Cr–Cr pairs at 5.24 Å and none at 7.41 Å)", "energy_meV_per_magnetic_atom": -1.1}, {"order": "spins opposed in 2/3 of the Cr–Cr pairs at 5.24 Å and 1/3 at 7.41 Å", "energy_meV_per_magnetic_atom": -1.1}, {"order": "spins opposed in half of the Cr–Cr pairs at 5.24 Å and all at 7.41 Å", "energy_meV_per_magnetic_atom": -0.8}, {"order": "parallel spins", "energy_meV_per_magnetic_atom": 0}]}, "ground_state": {"method": "r²SCAN+U", "program": "dft", "energy_above_hull_meV_per_atom": 28}, "notes_on_the_results": {"notes": ["By their coarse meshes of k-points, the list's energies can be several meV off.", "Another structure of this formula, one from Alexandria in space group R-3, lies 22 meV per atom below the crystal.", "Spins are opposed in 2/3 of the Cr–Cr pairs at 5.24 Å and in none at 7.41 Å. The spins form alternating (100) layers, 3.7 Å apart.", "This is the lowest state found from five collinear starts. The list's distances and energies, per Cr, are from rougher runs with fewer k-points, on the structure relaxed from parallel spins. With the full k-points, and relaxed only where that promised a gain, this state lies 1.1 meV per Cr below parallel spins. Relaxing this order promised next to no gain, so its structure is the one to which the parallel start relaxed. The list leaves out the state without moments, which lies at +3802."]}}